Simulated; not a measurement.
{"title": "GeI₂ leaving (*Ge)GeI₃, on Ge(100)-(2×1), with one H on each dimer atom (after 2 HI)", "sort": "elimination of a divalent product", "process": "chemical etching, by neutral molecules or atoms in a vacuum, with no ions, light or solvent", "equation": "(*Ge)GeI₃ → *GeI + GeI₂(g)", "notation": "A star marks an atom that is bound to the rest of the solid, a dot a dangling bond, and (g) one molecule or atom in the gas.", "surface": "Ge(100)-(2×1), with one H on each dimer atom. On the reacting Ge atom, I took the place of H. The surface had already been through (*Ge)₂(*GeH)GeI + HI(g) → (*Ge)₂GeI₂ + *GeH₂. Then came (*Ge)₂GeI₂ + HI(g) → (*Ge)GeI₃ + *GeH. Each earlier step gave the lowest such product that a search found, whatever its barrier.", "series": [{"series": "A surface atom hands back one end group and leaves with two (the atom's end groups: I₃; the atom's bonds to the solid: 1; the earlier steps: 2 × HI; the group that moves: I)", "what_changes": "the surface and its site", "here": "Ge(100)-(2×1), with one H on each dimer atom; site 1; (*Ge)GeI₃"}, {"series": "A surface atom hands back one end group and leaves with two (the surface: Ge(100)-(2×1), with one H on each dimer atom; the site: 1; the atom's end groups: X₃; the atom's bonds to the solid: 1; the earlier steps: 2 × HX; the group that moves: X)", "what_changes": "the halogen X", "here": "I"}], "method": {"slab": "The slab was cut from the bulk crystal, with 7 atomic layers and an H-capped back. The lowest 2 layers and their H are held. For this record DFT relaxed all but the 32 held atoms of the slab's 84 (Ge₅₆H₂₅I₃), in a periodic cell of 11.31 by 11.31 Å at 90° (1.28 nm²) that is 27.5 Å high. The cell's sides and the held atoms' places were set beforehand, with our DFT code, another plane-wave PAW code.", "dft": "Plane-wave PAW DFT in VASP 6.6.1, with a cutoff of 500 eV, a 2×2 mesh of k-points shifted from Γ by 0.5 and 0.5 of a step, Gaussian smearing of 0.01 eV and a dipole correction. Each gas is one molecule in a box, at the same cutoff. The PAW datasets are VASP's Ge_GW, Ge_d, H_GW and I, whose projectors are applied in real space on slabs. Of an element's two, the one with the d shell as valence is for its atoms in the bonds that the search named, those that leave, those bound to N, O or F before the step, and a gas's. Structures were converged on r²SCAN+rVV10's own forces, to 0.045 eV/Å unless a doubt says otherwise, by our optimiser, in which a learned potential only chooses the next point. Each energy is then a single point from a fresh start, with its total moment held at a whole number. Where a closed shell on a slab had orbitals that polarise easily, or a narrow gap, a start with opposed moments was tried too, and a triplet if that won, if the gap was narrow or, in r²SCAN+rVV10, if one atom had filled and empty levels close together. A molecule with a small gap was tried at other total moments. Other methods began from r²SCAN+rVV10's moments, and on a slab kept an open shell's total. The lowest state is given, and that search can miss a lower one. The values in HSE06-D3(BJ), rev-vdW-DF2 and RPBE are such single points on r²SCAN+rVV10's structures, and not those methods' own minima or saddles. RPBE has no dispersion term, so can put a state that dispersion binds, as it does a large adsorbed molecule, far too high. Short launches in RPBE start each run, seed its spins, and print the charges of r²SCAN+rVV10's orbitals, which they then hold still. Their energies and forces, of which VASP can warn, aren't used. HSE06's exact exchange is on VASP's coarser grid (PRECFOCK = Fast), which by an estimate puts about 1% of such cases off by 0.02 to 0.05 eV, or over 10% of a small value.", "search": "Paths were searched with the potential PET-MAD (PET-MAD-S 1.6, learned from r²SCAN without spin), with D3(BJ) added. From 3 choices of reacting atoms it relaxed 97 poses with the bonds half made, tried to climb from 4 of them to saddles, and drove the bonds from 10 other starts, and found 9 paths, repeats included. 4 of the lowest paths were then tried in DFT. The record gives the lowest, preferring those without side reactions. Each saddle has a negative curvature in DFT, and was followed down on both sides. A lower path, or another reaction altogether, may exist. Beside those counts, a second search from 24 new starts, with another learned potential, offered DFT two further paths. The lowest product was also sought by a second search, from new starts.", "clusters": "A value “on a cluster” is the slab's in HSE06-D3(BJ), plus the named method's less HSE06-D3(BJ)'s on H13Ge7I3, which is cut from each structure around the reacting atoms, with H on its 11 cut bonds. A gas is its own cluster. Those runs are PySCF's, all-electron and scalar-relativistic (X2C), with density fitting and no counterpoise correction. The functionals are in x2c-TZVPPall with added diffuse functions, and the VV10 and rVV10 terms are evaluated on densities that were converged without them. Whatever the cluster leaves out, such as most of a molecule's binding by dispersion, stays the hybrid's. As a test of the cut, the change from r²SCAN+rVV10 to HSE06-D3(BJ) in the barrier differs by 0.03 eV between cluster and slab, or 6% of that value. In six steps of deposition, ωB97M-V's values on a cluster lay a mean 0.07 eV (6%) from its values on the whole slab in our DFT code, mostly binding more, and 0.19 eV (25%) for one adsorption.", "zero_point_terms": "They are harmonic, from the vibrations of 9 atoms at and around the reacting bonds, with all the others held. DFT's are from central differences of 0.03 Å, which soften the turning of an X–H, so that a free H₂'s or HF's reads up to about 200i cm⁻¹. "}, "known_errors": ["Against seven measured activation energies of eliminations from silanes, halodisilanes and germanes in the gas, r²SCAN+rVV10 with zero-point terms was off by 0.18 eV on average (8%), and missed our mark on the changes between like reactions (0.28 eV off, or about 100% of their mean size). On those molecules ωB97M-V (7%) and CCSD(T) (5%) met our marks. Taking SiF₂, SiCl₂, GeCl₂ or GeBr₂ out of a whole dimer on a perfect (100) terrace needed about twice the energy that their measured desorption temperatures imply (2.1 eV or 93% more, for an assumed prefactor of 10¹⁴ per second), which missed our mark, so a real face probably loses them by another route. These checks, and any counts of repeated searches, are from calculations in our DFT code, another code. The quickest 26 of 28 steps that were searched afresh in both codes had the same sort of outcome, though in one a search found only a part of the path. Their r²SCAN+rVV10 barriers and other energies differed by a mean 0.018 eV (under 2%), and by at most 0.05 eV but for two reaction energies (0.13 and 0.28 eV), whose searches probably found different products. The other 2 weren't compared.", "In a random 44 steps with a whole barrier, a harder search from another seed moved that by a mean 0.04 eV (3%), and lowered no highest saddle by over 0.05 eV, but in two it found only a barrier 0.3 or 0.5 eV (5 or 48%) higher. Of eight with a partial or stray path, it lowered one by 1.05 eV (75% of those barriers' mean). Of 11 with no barrier, it gave a saddle in one. ", "Energies are electronic ones, extrapolated to no smearing, with no zero-point, thermal or entropy terms and no spin–orbit coupling. They hold for this slab and coverage, and the slab's size wasn't varied for this case.", "A surface that earlier steps prepared may not be in its lowest form. ", "The earlier steps leave the group in a pit, where its neighbours' new atoms can press on it, and its leaving relieves that strain. "], "reacting_bonds": {"mechanism_searched": "The reacting Ge atom hands I to the Ge atom below it, and leaves.", "site_and_mechanism": "directly", "bonds_to_form": ["Ge41–I81"], "bonds_to_break": ["Ge49–I81", "Ge49–Ge41"]}, "outcome": "Two saddles were found on the path. The step's largest rise is from the surface before the step to the products apart.", "values": [{"quantity": "barrier", "definition": "The energy of saddle 1 less that of the surface before the step. It's the path's largest rise from a minimum to a later saddle. Each method takes its own largest such value, among the sound states that it calculated, so in rev-vdW-DF2 it's from the surface before the step to saddle 2.", "eV": {"r²SCAN+rVV10": 0.59, "HSE06-D3(BJ)": 0.57, "rev-vdW-DF2": 0.41, "RPBE": 0.48, "ωB97M-V on a cluster": 0.6}, "agreement": "The slab's 3 methods with dispersion span 0.18 eV, or 31% of r²SCAN+rVV10's value.", "zero_point_term_to_add_eV": {"r²SCAN+rVV10": -0.02}}, {"quantity": "reverse barrier", "definition": "The energy of saddle 1 less that of the path's end. It's the largest such rise on the way back from the path's end. Each method takes its own largest such value, among the sound states that it calculated, so in rev-vdW-DF2 it's from the path's end to saddle 2.", "eV": {"r²SCAN+rVV10": 0.3, "HSE06-D3(BJ)": 0.25, "rev-vdW-DF2": 0.27, "RPBE": 0.57, "ωB97M-V on a cluster": 0.36}, "agreement": "The slab's 3 methods with dispersion span 0.05 eV, or 17% of r²SCAN+rVV10's value.", "zero_point_term_to_add_eV": {"r²SCAN+rVV10": -0.01}}, {"quantity": "largest rise", "definition": "Each method's own largest rise from one state to a later one, between the reactants and the products, among the states that it calculated. In r²SCAN+rVV10 it's from the surface before the step to the products apart.", "eV": {"r²SCAN+rVV10": 1.01, "HSE06-D3(BJ)": 1.32, "rev-vdW-DF2": 0.86, "RPBE": 0.48, "ωB97M-V on a cluster": 1.08}, "agreement": "The slab's 3 methods with dispersion span 0.46 eV, or 46% of r²SCAN+rVV10's value.", "zero_point_term_to_add_eV": {"r²SCAN+rVV10": -0.03}}, {"quantity": "reaction energy", "definition": "The energy of the products apart less that of the surface before the step. It's negative where the step releases energy. The surface after was relaxed from this path's end, and may not be in its lowest form.", "eV": {"r²SCAN+rVV10": 1.01, "HSE06-D3(BJ)": 1.32, "rev-vdW-DF2": 0.86, "RPBE": -0.29, "ωB97M-V on a cluster": 1.08}, "agreement": "The slab's 3 methods with dispersion agree on the sign, and span 0.46 eV, or 46% of r²SCAN+rVV10's value. RPBE, without dispersion, has the opposite sign to r²SCAN+rVV10.", "zero_point_term_to_add_eV": {"r²SCAN+rVV10": -0.03}}, {"quantity": "reaction energy before anything leaves", "definition": "The energy of the path's end less that of the surface before the step.", "eV": {"r²SCAN+rVV10": 0.29, "HSE06-D3(BJ)": 0.32, "rev-vdW-DF2": 0.14, "RPBE": -0.08, "ωB97M-V on a cluster": 0.25}, "agreement": "The slab's 3 methods with dispersion agree on the sign, and span 0.18 eV, or 62% of r²SCAN+rVV10's value. RPBE, without dispersion, has the opposite sign to r²SCAN+rVV10.", "zero_point_term_to_add_eV": {"r²SCAN+rVV10": -0.01}}, {"quantity": "desorption energy of what leaves", "definition": "The energy of the products apart less that of the path's end. It includes the surface's relaxation afterwards, and no barrier to it was searched for.", "eV": {"r²SCAN+rVV10": 0.71, "HSE06-D3(BJ)": 0.99, "rev-vdW-DF2": 0.72, "RPBE": -0.2, "ωB97M-V on a cluster": 0.83}, "agreement": "The slab's 3 methods with dispersion agree on the sign, and span 0.28 eV, or 39% of r²SCAN+rVV10's value. RPBE, without dispersion, has the opposite sign to r²SCAN+rVV10.", "zero_point_term_to_add_eV": {"r²SCAN+rVV10": -0.02}}], "rate_constants": {"about": "log₁₀ of rates in s⁻¹ over one saddle at one site, by harmonic transition-state theory. Each takes its method's energies, and r²SCAN+rVV10's quantum vibrations of the atoms that the zero-point terms cover, with those under 50 cm⁻¹ raised to that. The spread is that of the methods with dispersion. It isn't the whole error, since tunnelling, other paths, anharmonic motion and the other atoms' entropy are left out. None is given where a barrier is too low for the theory, or from a molecule that the method binds by under 3kT. They haven't been checked against measurements, and aren't rates of growth or etching.", "tables": [{"of": "From the surface before the step over saddle 1. The products lie above this saddle, so the whole step can be far slower. In rev-vdW-DF2 another of the path's rises is larger, so there the step can be slower than this.", "rates": [{"celsius": 25, "log10_per_second": {"r²SCAN+rVV10": 3.0, "HSE06-D3(BJ)": 3.4, "rev-vdW-DF2": 7.3, "RPBE": 4.8, "ωB97M-V on a cluster": 2.8}, "spread_in_decades": 4.5}, {"celsius": 250, "log10_per_second": {"r²SCAN+rVV10": 7.3, "HSE06-D3(BJ)": 7.5, "rev-vdW-DF2": 9.7, "RPBE": 8.3, "ωB97M-V on a cluster": 7.2}, "spread_in_decades": 2.5}, {"celsius": 600, "log10_per_second": {"r²SCAN+rVV10": 9.6, "HSE06-D3(BJ)": 9.7, "rev-vdW-DF2": 11.0, "RPBE": 10.2, "ωB97M-V on a cluster": 9.5}, "spread_in_decades": 1.5}]}, {"of": "Backwards from the path's end over saddle 1. In rev-vdW-DF2 another of the path's rises is larger, so there the step can be slower than this.", "rates": [{"celsius": 25, "log10_per_second": {"r²SCAN+rVV10": 7.6, "HSE06-D3(BJ)": 8.4, "rev-vdW-DF2": 9.2, "RPBE": null, "ωB97M-V on a cluster": 6.6}, "spread_in_decades": 2.6}, {"celsius": 250, "log10_per_second": {"r²SCAN+rVV10": 9.7, "HSE06-D3(BJ)": 10.2, "rev-vdW-DF2": 10.6, "RPBE": null, "ωB97M-V on a cluster": 9.1}, "spread_in_decades": 1.5}, {"celsius": 600, "log10_per_second": {"r²SCAN+rVV10": 10.9, "HSE06-D3(BJ)": 11.1, "rev-vdW-DF2": 11.4, "RPBE": null, "ωB97M-V on a cluster": 10.5}, "spread_in_decades": 0.9}]}]}, "notes": ["A separate search over sites and conformers found no product of this equation alone that lies more than 0.05 eV below this path's."], "states": {"about": "All of these are r²SCAN+rVV10's, unless a key names another method. An atom's number is its place in the cell, and a bonded neighbour is any atom within about 1.3 times the sum of the covalent radii, which at a saddle can be a mere contact. Energies count from the surface before the step, with any arriving gas far away. An imaginary wavenumber is from DFT's curvature along a direction that the optimiser's model gave, so its size is roughly a lower limit. Stiff vibrations are the harmonic ones above 1300 cm⁻¹, of the atoms around the reacting bonds alone. A slab's gap and edges are those of the whole thin slab at its k-points, surface states and underside included, so they aren't the material's own. Those points omit Γ, so they can overstate even the slab's gap, and serve only to compare states. Where a molecule has no bound empty level, its LUMO is a state of its box. The dipole is the whole cell's, and is positive where its positive end is on top. Bader's charges are left out where their basins were doubtful, and on a slab with covalent bonds between like atoms, where their signs can mislead. Hirshfeld's are on another scale, and are usually several times smaller. ", "in_order": [{"state": "the surface before the step", "is": "a minimum", "energy_eV": 0.0, "lengths_Å": {"Ge41–I81": 4.34, "Ge49–I81": 2.58, "Ge49–Ge41": 2.6}, "stiff_vibrations_per_cm": [2128], "bonded_neighbours_Å": {"Ge41": "Ge56 2.46, Ge36 2.51, Ge33 2.52, Ge49 2.60", "Ge49": "I80 2.56, I83 2.58, I81 2.58, Ge41 2.60", "I81": "Ge49 2.58"}, "hirshfeld_charges_e": {"Ge41": 0.04, "Ge49": 0.17, "I81": -0.04}, "gap_eV": {"r²SCAN+rVV10": 1.12, "HSE06-D3(BJ)": 1.5}, "band_edges_from_the_vacuum_eV": {"r²SCAN+rVV10": {"highest_filled": -5.44, "lowest_empty": -4.32}, "HSE06-D3(BJ)": {"highest_filled": -5.63, "lowest_empty": -4.14}}, "dipole_e_Å": -0.37}, {"state": "the path's start", "is": "a minimum", "energy_eV": 0.01, "lengths_Å": {"Ge41–I81": 4.33, "Ge49–I81": 2.58, "Ge49–Ge41": 2.6}}, {"state": "saddle 1", "is": "a saddle", "energy_eV": 0.59, "lengths_Å": {"Ge41–I81": 3.18, "Ge49–I81": 2.76, "Ge49–Ge41": 3.11}, "angles_deg": {"Ge49–I81–Ge41": 63, "Ge49–Ge41–I81": 52}, "stiff_vibrations_per_cm": [2109], "bonded_neighbours_Å": {"Ge41": "Ge56 2.44, Ge36 2.47, Ge33 2.50, I81 3.18", "Ge49": "I80 2.60, I83 2.64, I81 2.76", "I81": "Ge49 2.76, Ge41 3.18"}, "hirshfeld_charges_e": {"Ge41": 0.09, "Ge49": 0.13, "I81": -0.01}, "gap_eV": {"r²SCAN+rVV10": 0.78, "HSE06-D3(BJ)": 1.12}, "dipole_e_Å": -0.6}, {"state": "intermediate 1", "is": "a minimum", "energy_eV": 0.4, "lengths_Å": {"Ge41–I81": 2.73, "Ge49–I81": 2.94, "Ge49–Ge41": 3.79}}, {"state": "saddle 2", "is": "a saddle", "energy_eV": 0.56, "lengths_Å": {"Ge41–I81": 2.63, "Ge49–I81": 3.66, "Ge49–Ge41": 4.84}, "angles_deg": {"Ge49–I81–Ge41": 99, "Ge49–Ge41–I81": 48}, "stiff_vibrations_per_cm": [2109], "bonded_neighbours_Å": {"Ge41": "Ge56 2.42, Ge36 2.46, Ge33 2.51, I81 2.63", "Ge49": "H77 1.94, I80 2.60, I83 2.63", "I81": "Ge41 2.63"}, "hirshfeld_charges_e": {"Ge41": 0.06, "Ge49": 0.18, "I81": 0.01}, "gap_eV": {"r²SCAN+rVV10": 1.46, "HSE06-D3(BJ)": 1.83}, "dipole_e_Å": -0.66, "other_bonds_since_the_reactants": "Ge49–H77 formed"}, {"state": "the path's end", "is": "a minimum", "energy_eV": 0.29, "lengths_Å": {"Ge41–I81": 2.61, "Ge49–I81": 4.04, "Ge49–Ge41": 6.42}, "stiff_vibrations_per_cm": [2124], "bonded_neighbours_Å": {"Ge41": "Ge56 2.43, Ge33 2.46, Ge36 2.51, I81 2.61", "Ge49": "H77 1.91, I80 2.61, I83 2.61", "I81": "Ge41 2.61"}, "hirshfeld_charges_e": {"Ge41": 0.06, "Ge49": 0.21, "I81": -0.03}, "gap_eV": {"r²SCAN+rVV10": 1.49, "HSE06-D3(BJ)": 1.86}, "dipole_e_Å": -0.39, "other_bonds_since_the_reactants": "Ge49–H77 formed"}, {"state": "the surface after the step", "is": "a minimum", "lengths_Å": {"Ge41–I81": 2.63}, "stiff_vibrations_per_cm": [2105], "bonded_neighbours_Å": {"Ge41": "Ge56 2.43, Ge33 2.47, Ge36 2.52, I81 2.63", "I81": "Ge41 2.63"}, "hirshfeld_charges_e": {"Ge41": 0.07, "I81": -0.04}, "gap_eV": {"r²SCAN+rVV10": 1.47, "HSE06-D3(BJ)": 1.84}, "band_edges_from_the_vacuum_eV": {"r²SCAN+rVV10": {"highest_filled": -5.13, "lowest_empty": -3.66}, "HSE06-D3(BJ)": {"highest_filled": -5.35, "lowest_empty": -3.51}}, "dipole_e_Å": -0.15}, {"state": "the leaving gas", "is": "a molecule of GeI₂", "bonded_neighbours_Å": {"Ge49": "I83 2.56, I80 2.56"}, "hirshfeld_charges_e": {"Ge49": 0.24}, "homo_lumo_gap_eV": {"r²SCAN+rVV10": 2.62, "HSE06-D3(BJ)": 3.25}}]}, "structures": {"about": "Positions in Å of the reacting groups and the atoms that hold them, with the vacuum along +z. The minima and saddles are r²SCAN+rVV10's. The slab is periodic in its plane, so two bonded atoms may be printed a cell apart.", "the path's start": "Ge33 2.78 5.67 12.79; Ge36 5.71 2.91 12.63; Ge41 4.16 4.11 14.20; Ge49 4.61 5.06 16.57; Ge56 3.27 2.10 15.31; H77 2.63 8.70 16.76; I80 2.22 5.31 17.46; I81 5.59 3.33 18.21; I83 5.63 7.31 17.32", "saddle 1": "Ge33 2.79 5.70 12.72; Ge36 5.73 2.89 12.61; Ge41 4.13 4.07 14.07; Ge49 4.02 6.13 16.40; Ge56 3.24 2.18 15.33; H77 2.54 8.68 16.75; I80 2.48 5.54 18.41; I81 5.89 4.13 16.72; I83 5.52 8.06 17.41", "saddle 2": "Ge33 2.83 5.68 12.77; Ge36 5.72 2.87 12.58; Ge41 4.15 4.01 14.10; Ge49 3.11 7.14 17.64; Ge56 3.18 2.13 15.28; H77 2.60 8.75 16.67; I80 1.63 8.06 19.58; I81 5.37 4.55 16.38; I83 5.42 8.31 18.05", "the path's end": "Ge33 2.76 5.65 12.66; Ge36 5.72 2.95 12.62; Ge41 4.04 4.10 14.08; Ge49 3.22 8.65 18.53; Ge56 3.24 2.16 15.29; H77 2.64 8.56 16.72; I80 2.73 11.20 18.75; I81 4.36 5.53 16.25; I83 5.78 8.69 18.04"}, "run_times": ["search for the lowest product with the learned potential PET-MAD and D3(BJ), 3 runs (82 to 84 atoms): 181 to 214 s each on 16 vCPUs (AMD EPYC).", "relaxations with the learned potential PET-MAD and D3(BJ) (84 atoms): 146 s on 8 vCPUs (Intel Xeon).", "search for the step's paths with the learned potential PET-MAD and D3(BJ) (84 atoms): 906 s on 16 vCPUs (Intel Xeon).", "starts for a second search with the learned potential PET-MAD and D3(BJ) (84 atoms): 243 s on 8 vCPUs (AMD EPYC).", "searches for saddles and their ends with a learned potential, and not DFT (84 atoms): 31 s on one shared H100.", "single points on a second search's paths with the learned potential PET-MAD and D3(BJ) (84 atoms): 57 s on 4 vCPUs (Intel Xeon).", "first guesses at the step's saddles with the learned potential PET-MAD and D3(BJ) (84 atoms): 320 s on 16 vCPUs (AMD EPYC).", "relaxations with a learned potential, and not DFT (81 atoms): 4 s on one shared H100.", "checks of the proposed structures with the learned potential PET-MAD and D3(BJ) (84 atoms): 24 s on 8 vCPUs (AMD EPYC).", "single points of a molecule or a capped cluster in HSE06-D3(BJ), ωB97M-V, r²SCAN+rVV10, in a triple-zeta basis, in PySCF, 5 runs (20 to 23 atoms): 289 to 453 s each on 16 vCPUs (AMD EPYC).", "single points of a molecule or a capped cluster in HSE06-D3(BJ), ωB97M-V, r²SCAN+rVV10, in a triple-zeta basis, in PySCF (3 atoms): 27 s on 8 vCPUs (AMD EPYC)."]}